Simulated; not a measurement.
{"property": "XPS core-level shifts at a defect", "host": "germanium", "formula": "Ge", "space_group": "Fd-3m", "defect": "Bi on a site of Ge next to C on a site of Ge", "symbol": "Bi_Ge–C_Ge(+1)", "charge": 1, "series": ["Core-level shifts of C in germanium", "Core-level shifts of Bi in germanium", "Core-level shifts of the host's atoms around a guest on a site of Ge next to C on a site of Ge in germanium"], "method": "Every value is calculated by DFT, and not measured, in the plane-wave PAW program VASP 6.6.1. The cell has 216 sites, on the measured lattice (at 298 K, doi:10.1107/S0021889875010965), with one mean-value k-point, a cutoff of 410 eV, a finer grid for the density than usual and the PAW files Bi_d, C and Ge_GW. The Ge that gets a hole has Ge_d_GW instead, whose d shell is in the valence, both with the hole and without, but not in the relaxation or the table of atoms. The start is the lowest state of this charge in an earlier search of many sites, shapes and spins, in r²SCAN and HSE06. Its relaxation is in the meta-GGA r²SCAN, as a closed shell. That state's bonds, charges and core levels are used to choose at most three atoms, within 5.5 Å of the defect. On that structure, r²SCAN, the screened hybrid HSE06 and the GGA PBEsol give each one's binding energy as the difference of two total energies (ΔSCF), without and with a whole core hole. Its electron leaves the cell, the valence electrons relax, and the atoms and the other core electrons are held. The hole has no spin, and there is no spin–orbit coupling. Such an energy holds a constant of the PAW file, so only its shift is given, from a reference in the same supercell. Our own code aligns each cell with the perfect one by its far atoms' core levels, and takes out the potential of a charged defect's images, as Kumagai and Oba's point charges (Phys. Rev. B 89, 195205) in the crystal's calculated static permittivity. Bader charges are from critic2, with the smooth valence density summed in the whole density's basins, so they can differ from all-electron ones. The warm-ups start from neutral atoms' density, which in a charged cell draws a harmless warning from VASP's mixer (BRMIX).", "definitions": "A positive shift is to a higher binding energy. It's that between two peaks of one sample, with one Fermi level, in the limit of few defects. A defect that moves the Fermi level also moves all the peaks together, which isn't counted. A charged defect's own potential is counted, with no screening by free carriers or by a nearby defect of the other sign. The initial-state part is from the Kohn–Sham core level in the ground state, and the screening part is the rest, which is negative where the electrons screen the hole better than at the reference. The final state is the one that an SCF with a closed shell reached, and there are no satellites, widths or intensities. Few atoms lie beside a dilute defect, so a shift doesn't show that its peak could be seen. A small v is a vacancy.", "lab_check": "This method missed its lab check, whose mark was a mean miss of 25%. On 36 shifts of a host's atom with one or two known bonds changed, r²SCAN's mean miss was 0.63 eV, or 56% of the measured shifts' mean size (59% in HSE06 and 52% in PBEsol). Of the 34 that were measured at 0.3 eV or more, it gave 33 the right sign and 1 almost no shift, but it gave the smaller shift of Si–H in silicon the wrong sign. All are lines of O, C, Si, Ge or As, so no metal's line was checked, and none was measured at a lone defect in a bulk crystal. They are of the same bond at a surface, at an interface or in a film, where its strain, screening and charge differ. Our shift was too large in 13 of the 14 where our defect was charged (mostly O–H), and too small in 15 of the 22 where it was neutral. On 6 shifts between two forms of a guest, mostly in heavily doped or implanted samples, r²SCAN's mean miss was 2.55 eV (89%), with every sign right. Most of that miss is from two shifts in SiO₂ between forms of opposite charge, which it made about 2.5 times too large.", "known_error": "In our tests in r²SCAN, a cell about twice as large moved 35 shifts at 16 charged defects by a mean 0.02 eV (1.5% of their mean size) and at most 0.08, and 12 shifts at 6 neutral ones by a mean 0.04 eV (6%) and at most 0.15, at a deep defect in silicon. A cutoff of 600 eV with harder PAW files for the light elements moved 20 shifts by a mean 0.01 eV (0.7%). Like atoms' core levels in the perfect cells differ by up to 0.04 eV, and mostly by under 0.01, so a shift of under 0.1 eV means little. Searching 61 defects again, with three times the random moves, found a lower state at 7 of their 183 stable charges (4%).", "notes": ["With one k-point, atoms that should be alike beside a deep defect in silicon can differ in their places and shifts, and the most shifted of them is the one given. This host's narrow gap probably gives it the same error.", "Bi's PAW file holds its 5s and 5p shells frozen. It wasn't tested, but in our tests on gas molecules such files made W's and Pt's 4f shifts 31 and 4% larger than all-electron ΔSCF's in PySCF."], "lines": [{"line": "C 1s", "atom": "C1", "which": "the defect's own C", "neighbours_in_r²SCAN": "3 Ge at 2.08 Å and 1 Bi at 2.39 Å", "Bader_charge_in_r²SCAN_e": -1.12, "against": "the line of C_Ge(0) in the same crystal", "note": "With the hole the lowest empty level lies only 0.06 eV in r²SCAN above the highest filled one, at this k-point, and the far atoms feel only part of the charge that they do of a hole in the perfect crystal (74% in r²SCAN). So some charge may have fallen towards that hole, or another final state may lie close by, and this shift is less sure.", "shift_eV": {"r²SCAN": 0.19, "HSE06": 0.23}, "no_value": {"PBEsol": "With the core hole, holes spilt into the valence band."}, "agreement_between_methods": "The two methods agree on the sign. They span 0.04 eV, or 19% of their mean size.", "parts_in_r²SCAN_eV": {"initial_state": 0.31, "screening": -0.12}, "alignment_and_images_included_in_r²SCAN_eV": 0.19, "reference_sites_in_r²SCAN": [{"neighbours": "4 Ge at 2.10 Å", "Bader_charge_e": -1.15}]}, {"line": "Bi 4f", "atom": "Bi2", "which": "the defect's own Bi", "neighbours_in_r²SCAN": "1 C at 2.39 Å and 3 Ge at 2.73 Å", "Bader_charge_in_r²SCAN_e": 0.33, "against": "the line of Bi_Ge(+1) in the same crystal", "note": "With the hole the lowest empty level lies only 0.11 eV in r²SCAN above the highest filled one, at this k-point. So some charge may have fallen towards that hole, or another final state may lie close by, and this shift is less sure.", "shift_eV": {"r²SCAN": 0.21, "HSE06": 0.24}, "no_value": {"PBEsol": "With the core hole, a level was partly filled."}, "agreement_between_methods": "The two methods agree on the sign. They span 0.03 eV, or 13% of their mean size.", "parts_in_r²SCAN_eV": {"initial_state": 0.22, "screening": -0.01}, "alignment_and_images_included_in_r²SCAN_eV": -0.03, "reference_sites_in_r²SCAN": [{"neighbours": "4 Ge at 2.68 to 2.69 Å", "Bader_charge_e": 0.04}]}, {"line": "Ge 2p", "atom": "Ge3", "which": "the Ge whose bonds the defect changes most, or one of several such, which is on or near a site of its own, 2.1 Å from the nearest part of the defect", "neighbours_in_r²SCAN": "1 C at 2.08 Å and 3 Ge at 2.48 to 2.50 Å", "Bader_charge_in_r²SCAN_e": 0.34, "against": "the line of Ge in the perfect crystal", "shift_eV": {"r²SCAN": 0.54, "HSE06": 0.56}, "no_value": {"PBEsol": "With the core hole, holes spilt into the valence band."}, "agreement_between_methods": "The two methods agree on the sign. They span 0.02 eV, or 4% of their mean size.", "parts_in_r²SCAN_eV": {"initial_state": 0.47, "screening": 0.07}, "alignment_and_images_included_in_r²SCAN_eV": 0.16, "reference_sites_in_r²SCAN": [{"neighbours": "4 Ge at 2.45 Å", "Bader_charge_e": 0.0}]}], "structure_in_r²SCAN": {"shape": "One C lies on a 4-fold site of Ge, with 3 Ge at 2.08 Å and 1 Bi at 2.39 Å. One Bi lies on a 4-fold site of Ge, with 1 C at 2.39 Å and 3 Ge at 2.73 Å. Those two atoms are 2.39 Å apart.", "largest_force_eV_per_Å": 0.03, "triplet_above_the_closed_shell_at_this_structure_and_k_point_eV": 0.61, "references": {"Bi_Ge(+1)": "One Bi lies on a 4-fold site of Ge, with 4 Ge at 2.68 to 2.69 Å.", "C_Ge(0)": "One C lies on a 4-fold site of Ge, with 4 Ge at 2.10 Å."}, "primitive_cell_Å": ["0.0000 2.8289 -2.8289", "-2.8285 -2.8288 0.0000", "0.0000 2.8289 2.8289"], "supercell_matrix": [[3, 6, 3], [3, 0, 3], [3, 0, -3]], "nearest_image_Å": 17}, "run_times": ["r²SCAN relaxation in VASP, with core levels and a triplet's single point, 3 runs (216 atoms): 1,327 to 1,741 s each on 16 vCPUs (AMD EPYC).", "r²SCAN relaxation of the perfect cell in VASP, with core levels (216 atoms): 403 s on 16 vCPUs (AMD EPYC).", "r²SCAN single point in VASP, and its Bader charges in critic2, 4 runs (216 atoms): 897 to 1,284 s each on 16 vCPUs (AMD EPYC).", "r²SCAN single points without a core hole and with each, in VASP, from a semilocal warm-up, 5 runs (216 atoms): 749 to 3,540 s each on 16 vCPUs (AMD EPYC, Intel Xeon).", "HSE06 single point without a core hole, in VASP, from a semilocal warm-up, 6 runs (216 atoms): 1,335 to 2,461 s each on 16 vCPUs (AMD EPYC, Intel Xeon).", "HSE06 single point with a core hole, in VASP, from a semilocal warm-up, 6 runs (216 atoms): 1,995 to 3,696 s each on 16 vCPUs (AMD EPYC, Intel Xeon).", "PBEsol single points without a core hole and with each, in VASP, from a semilocal warm-up, 5 runs (216 atoms): 379 to 920 s each on 16 vCPUs (AMD EPYC, Intel Xeon).", "PBEsol single point without a core hole, in VASP, from a semilocal warm-up (216 atoms): 180 s on 16 vCPUs (AMD EPYC)."]}